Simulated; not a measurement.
{"formula": "C6H4Ag2N2O5", "space_group": "P2_1/c", "property": "point defect", "of": {"defect": "Ag vacancy", "site": ["Ag", "4e", 0.0212, 0.1107, 0.4673]}, "method": {"name": "HSE06 supercell at one k-point, with the atoms held where r²SCAN+rVV10 left them after a search in PBEsol, and corrected for its size", "program": "VASP 6.6.1, with our DFT code for the band gap and the permittivities, and pydefect 0.10.1 for the correction"}, "notes": ["The remaining notes are on the crystal's structure and ground state.", "r²SCAN+rVV10 puts Cu's and Ag's filled d levels too high, so such a compound's gap is typically 0.6 to 1.1 eV too narrow, and can close."], "caution": "Some of these results are doubtful; see the notes after them.", "values": {"stable_charges": null, "transition_levels": null}, "structure": {"cell": {"a": 7.328, "b": 15.986, "c": 7.134, "beta": 113.2}, "sites": [["Ag", "4e", 0.0212, 0.1107, 0.4673], ["Ag", "4e", 0.2587, 0.604, 0.8402], ["C", "4e", 0.0412, 0.1891, 0.9873], ["C", "4e", 0.2276, 0.2194, 0.1588], ["C", "4e", 0.352, 0.0697, 0.2712], ["C", "4e", 0.3712, 0.1639, 0.285], ["C", "4e", 0.4225, 0.1697, 0.8276], ["C", "4e", 0.4347, 0.7247, 0.5473], ["O", "4e", 0.0121, 0.1112, 0.9759], ["O", "4e", 0.0681, 0.7423, 0.6337], ["O", "4e", 0.1827, 0.5153, 0.2465], ["O", "4e", 0.2732, 0.0374, 0.3819], ["O", "4e", 0.424, 0.0315, 0.1638], ["N", "4e", 0.255, 0.1981, 0.6834], ["N", "4e", 0.4616, 0.6927, 0.068], ["H", "4e", 0.1632, 0.5072, 0.372], ["H", "4e", 0.3259, 0.5241, 0.2868], ["H", "4e", 0.2993, 0.7031, 0.4263], ["H", "4e", 0.442, 0.1026, 0.8461]], "relaxed_in": "r²SCAN+rVV10", "starting_structure": "a measured one from the Crystallography Open Database"}, "ground_state": {"method": "r²SCAN+rVV10", "program": "our DFT code", "energy_above_hull_meV_per_atom": 235, "magnetic_order": "none"}, "notes_on_the_results": {"notes": ["Charges from +3 to −1 were calculated, in a supercell of 228 atoms whose images lie 12.1 Å apart. There, at one mean-value k-point, away from Γ, VASP relaxed twelve defect structures with PBEsol, and then, with r²SCAN+rVV10, the best at each charge that the defect held. A relaxation stops, often at its first step in the second functional, once it is predicted to gain under 4 meV more in the first or 8 meV in the second, and that gain is counted. One that runs out of steps may have up to 50 meV left. The size correction (after Kumagai and Oba) uses a static permittivity taken as 5.9 to 6.5 by axis. In our DFT code's perturbation theory with r²SCAN a polar vibration is too near zero in frequency to fix the permittivity, and that vibration is taken as real and very soft. Of two sites it is on the one that is lowest at a charge of +1, by 0.15 eV in PBEsol. Its other charges were started only there, and on another site its levels may differ.", "VASP then ran HSE06 on two of the defect's structures and on the perfect cell, with the atoms held. Those are the states that were stable in r²SCAN or might become so, and the hybrid hasn't tested any other charge. The valence-band top is the perfect cell's highest level, moved by r²SCAN's step from its k-point to the true top, and the gap of 2.9 eV is HSE06's by our DFT code.", "Its levels in HSE06 aren't settled, since not every run finished soundly.", "Counting from the valence-band top, the study from r²SCAN+rVV10's energies, in the same gap, has (0/−1) not settled.", "These further numbers aren't settled. HSE06 has only a state at a charge of −1, and so no level.", "The remaining notes are on the crystal's structure and ground state.", "Its volume ends 7% smaller than in the measured structure from which it began."], "on_the_method": {"known_error": "This sort of defect wasn't checked systematically, but donors' levels deeper than 0.1 eV were 0.3 eV from measured ones on average, and anion vacancies' 0.5 eV."}}, "run_times": {"this_property": ["Our DFT code, r²SCAN single point, 2 runs (76 atoms): 12 s (16 k-points) and 37 s (60 k-points) on 16 vCPUs (AMD EPYC).", "Our DFT code, r²SCAN single point with band energies, 3 runs (76 atoms): from 24 s (24 k-points, bands at 4 k-points) to 32 s (16 k-points, bands at 49 k-points) on 16 vCPUs (AMD EPYC), summing to 81 s.", "Our DFT code, HSE06 single point with band energies (76 atoms, 12 k-points, bands at 2 k-points): 6.3 min on 32 vCPUs (AMD EPYC).", "Our DFT code, r²SCAN DFPT Γ-point phonons, permittivity and Born charges with their ground state (76 atoms, 20 k-points, further k-points of its own for the field's response): 24 min on 16 vCPUs (AMD EPYC).", "Our DFT code, r²SCAN DFPT Γ-point phonons with their ground state (76 atoms, 84 k-points): 37 min on 16 vCPUs (Intel Xeon).", "pydefect, finite-size charge corrections, 25 runs: 2 to 5 s each on 4 vCPUs, summing to 78 s.", "Its runs, timed or not, include those on the perfect crystal, and the semilocal search for the defect's structures."]}}